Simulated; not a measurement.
{"formula": "Sr2LaBiO6", "space_group": "R-3", "property": "lattice thermal conductivity", "of": {"temperature_K": 300}, "method": {"name": "the phonons' Boltzmann equation with three-phonon, four-phonon and isotope scattering, and wave-like tunnelling between branches, on forces from r²SCAN", "program": "The DFT code, phono3py 4.13 and FourPhonon 1.3, with our own scripts for the force constants", "known_error": "In our tests near 300 K, some in PBEsol, crystals that were too anharmonic for this method or had imaginary modes came out at 0.3 to 4 times the measured value."}, "notes": ["The crystal is taken as perfectly ordered, and any mixing of its elements on one kind of site, as in a solid solution, would usually lower the conductivity, and greatly if their masses differ widely.", "Wavevectors q are in the reciprocal axes of the conventional cell.", "The vibrations are calculated without spin–orbit coupling, which can shift them with such heavy atoms.", "The remaining notes are on the crystal's structure and ground state.", "The gap in r²SCAN is typically 20 to 30% too narrow, by our tests."], "caution": "Some of these results are doubtful; see the notes after them.", "structure": {"cell": {"a": 6.171, "c": 14.701}, "sites": [["Sr", "6c", 0, 0, 0.2668], ["La", "3a", 0, 0, 0], ["Bi", "3b", 0, 0, 0.5], ["O", "18f", 0.0339, 0.4204, 0.251]], "relaxed_in": "r²SCAN", "starting_structure": "a calculated one from the Open Quantum Materials Database"}, "values": {"conductivity_W_per_m_K": null}, "ground_state": {"method": "r²SCAN", "program": "dft", "energy_above_hull_meV_per_atom": 20, "magnetic_order": "none"}, "notes_on_the_results": {"notes": ["The conductivity isn't settled, since at 300 K the calculated widths of its phonons are on average 8.1% of their frequencies, and we trust this perturbation theory only up to 8%. The fitted force constants give no imaginary phonon.", "The solution itself came to 1.60 W/(m K), as a mean over directions. That and the figures below may be far off, and count as no values. In our tests, crystals that were too anharmonic mostly came out at 0.4 to 0.9 times their measured conductivities, but CuI at 4 times. The force constants were fitted to the forces in 142 randomly displaced supercells, with Born charges found by perturbation theory with r²SCAN.", "By direction, the solution came to 1.69 W/(m K) in the plane of a and b, and 1.41 along c.", "The heat capacity is 2.18 MJ/(m³ K). In displacements as large as classical thermal motion's, the cubic forces are 16% of the harmonic ones. The strongest bonds set that figure, which says little of a loosely held atom. Over all the modes, most of which carry little heat, the phonons' widths are on average 8.1% of their frequencies. Four-phonon collisions make 18% of the scattering of those that carry the heat.", "Half of the heat is carried by phonons below 50 cm⁻¹, and nine tenths below 266, in a spectrum that reaches 638 and whose widest gap runs from 401 to 446. Half is carried by free paths of over 6.2 nm, in modes that hold 0.80% of the heat capacity. Half is carried by phonons that are faster than 2.5 km/s, and half by those that live longer than 2.4 ps. These medians follow whichever modes still carry the heat, so more scattering can raise them.", "By frequency, in steps of 50 cm⁻¹ from zero, the shares of the heat are 50, 18, 13, 6, 2, 2, 3 and 2%, with 3% above 400. By branch, counted from the lowest at each wavevector, the first 6 carry 13, 27, 22, 1, 3 and 3%, and the other 24 together 30%.", "These are the 8 modes with the largest shares of the heat on this mesh of 1,215 wavevectors, each with its number of equivalent wavevectors, its frequency, speed and lifetime, and their joint share: branch 3 at q = (0, 0, 1/5), ×2, 22 cm⁻¹, 4.8 km/s, 52 ps, 5.7%; branch 3 at q = (1/9, 0, 0), ×6, 39 cm⁻¹, 5.5 km/s, 8.4 ps, 5.7%; branch 2 at q = (1/9, 0, 0), ×6, 21 cm⁻¹, 3.0 km/s, 22 ps, 4.6%; branch 2 at q = (1/9, 0, 1/5), ×6, 26 cm⁻¹, 3.0 km/s, 26 ps, 4.3%; branch 3 at q = (0, 1/9, 1/5), ×6, 45 cm⁻¹, 5.1 km/s, 6.5 ps, 3.1%; branch 1 at q = (1/9, 0, 1/5), ×6, 24 cm⁻¹, 2.9 km/s, 15 ps, 2.3%; branch 3 at q = (1/9, 0, 1/5), ×6, 40 cm⁻¹, 4.8 km/s, 4.4 ps, 1.8%; branch 1 at q = (1/9, 0, 2/5), ×6, 32 cm⁻¹, 3.0 km/s, 12 ps, 1.6%. The modes nearest Γ also stand for the longer waves that the mesh misses, so their shares, and those of the lowest frequencies, depend on the mesh. The four-phonon rates are sampled at random, so the lifetime and share of a mode that is scattered mostly that way can be far off.", "It would be 17% higher without four-phonon scattering, the same with one isotope of each element, and the same by relaxation times, which treat every collision as resisting the flow. Tunnelling between modes gives 29% of it, or 0.46 W/(m K), which is left out of the shares of the heat above. Our own correction for the longest sound waves, which phono3py's mesh samples poorly, gives 9% of the conductivity. In grains of 100 nm, whose walls scatter every phonon, it is 1.38 W/(m K), or 86% as much. That includes 0.46 W/(m K) of tunnelling, which was calculated again with the walls' scattering added to the modes' widths. Of the heat in those grains, tunnelling aside, half is carried below 65 cm⁻¹ and nine tenths below 301, and the lowest three branches carry 54%. With tunnelling, the conductivity within such a grain is 1.50 W/(m K) along a, 1.50 along b and 1.12 along c. Tunnelling isn't calculated again for the mean values without four-phonon scattering and with one isotope of each element, but is held at 0.46 W/(m K).", "By the fitted force constants, the lowest optical mode at Γ is 91 cm⁻¹, moving the atoms mostly along c, with 65% of its kinetic energy on Sr and 25% on O; and the lowest mode of the waves that double the cell, at q = (1/2, 0, 1/2), is 46 cm⁻¹, with 47% of its kinetic energy on Sr, 30% on La and 23% on O. A mode can be low because its atoms are heavy, so these shares needn't show which atom is held most loosely.", "At 300 K its phonons are strongly damped. Heat then also shifts their frequencies, which is left out, and can change the value by a third or more.", "A separate calculation of its harmonic spectrum, by frozen waves, found no imaginary mode at its own wavevectors.", "The remaining notes are on the crystal's structure and ground state.", "The crystal lies 20 meV per atom above another structure of this formula, one from the Materials Project in space group P2_1/c."]}, "run_times": {"this_property": ["Drawing of randomly displaced supercells: 1 s on 4 vCPUs (AMD EPYC).", "r²SCAN single point, 124 runs: from 9 s (40 atoms, 4 k-points) to 30 s (50 atoms, 4 k-points) on 4 vCPUs, summing to 35 min.", "r²SCAN single point, 22 runs (50 atoms): from 9 s (9 k-points) to 13 s (2×2×2 k-mesh) on 16 vCPUs, summing to 3.8 min.", "r²SCAN DFPT permittivity and Born charges with their ground state (10 atoms, 4×4×4 k-mesh, further k-points of its own for the field's response): 13 s on 16 vCPUs (AMD EPYC).", "phono3py and FourPhonon, phonon Boltzmann transport with three-phonon scattering and randomly sampled four-phonon processes, after a fit of force constants to given forces (10 atoms, 1,215 three-phonon q-points): 4.0 min on 16 vCPUs (AMD EPYC).", "Together these used 4.4 vCPU-hours."]}}